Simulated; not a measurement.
{"formula": "Ti(SO4)2", "space_group": "R3", "property": "infrared spectrum", "method": {"name": "r²SCAN, from the harmonic vibrations at Γ and the Born charges", "program": "dft", "known_error": "In our tests of r²SCAN on 200 measured infrared and Raman lines of 41 crystals, half of the frequencies were within 1.6% and nine in ten within 7%, soft ones worst, but no intensity was compared with a measurement."}, "notes": ["By symmetry, the optical modes are 32A + 32E, seen in both Raman and infrared spectra.", "Only a few kinds of bond are examined in naming a mode's motion, so it may also stretch others.", "The lines are at their harmonic, transverse frequencies. Stability away from Γ wasn't calculated. Intensities are areas, averaged over directions and for a mole of the formula as it's written. A relative one has the largest as 100. Brackets give the direction of the field that is absorbed. Only the main shares of the kinetic energy are given.", "The remaining notes are on the crystal's structure and ground state.", "The gap in r²SCAN is typically 20 to 30% too narrow, by our tests."], "caution": "The crystal's structure or ground state is in some doubt; see the notes after the results.", "values": {"infrared_active_lines": 64, "strongest_line_cm-1": 914, "its_intensity_km_per_mol": 4383, "total_intensity_km_per_mol": 16741, "highest_polar_longitudinal_frequency_cm-1": 1387, "lines": [{"frequency_cm-1": 52, "symmetry": "E (⊥ c)", "relative_intensity": 0, "raman_active": true, "kinetic_energy": "O 93%", "motion": "turns SO₄ groups"}, {"frequency_cm-1": 81, "symmetry": "A (∥ c)", "relative_intensity": 0, "raman_active": true, "kinetic_energy": "O 92%", "motion": "turns SO₄ groups"}, {"frequency_cm-1": 83, "symmetry": "E (⊥ c)", "relative_intensity": 0, "raman_active": true, "kinetic_energy": "O 74%, S 24%", "motion": "shifts SO₄ groups"}, {"frequency_cm-1": 102, "symmetry": "A (∥ c)", "relative_intensity": 0, "raman_active": true, "kinetic_energy": "O 77%, S 22%", "motion": "shifts SO₄ groups"}, {"frequency_cm-1": 107, "symmetry": "E (⊥ c)", "relative_intensity": 0, "raman_active": true, "kinetic_energy": "O 86%", "motion": "turns SO₄ groups"}, {"frequency_cm-1": 116, "symmetry": "A (∥ c)", "relative_intensity": 0, "raman_active": true, "kinetic_energy": "O 61%, S 22%, Ti 17%"}, {"frequency_cm-1": 123, "symmetry": "E (⊥ c)", "relative_intensity": 0, "raman_active": true, "kinetic_energy": "O 73%, S 16%"}, {"frequency_cm-1": 133, "symmetry": "A (∥ c)", "relative_intensity": 0, "raman_active": true, "kinetic_energy": "O 90%", "motion": "turns SO₄ groups"}, {"frequency_cm-1": 134, "symmetry": "E (⊥ c)", "relative_intensity": 0, "raman_active": true, "kinetic_energy": "O 82%", "motion": "turns SO₄ groups"}, {"frequency_cm-1": 155, "symmetry": "A (∥ c)", "relative_intensity": 1, "raman_active": true, "kinetic_energy": "O 64%, S 28%", "motion": "shifts SO₄ groups"}, {"frequency_cm-1": 163, "symmetry": "E (⊥ c)", "relative_intensity": 0, "raman_active": true, "kinetic_energy": "O 77%"}, {"frequency_cm-1": 172, "symmetry": "A (∥ c)", "relative_intensity": 0, "raman_active": true, "kinetic_energy": "O 73%, S 16%"}, {"frequency_cm-1": 179, "symmetry": "A (∥ c)", "relative_intensity": 0, "raman_active": true, "kinetic_energy": "O 76%, Ti 17%", "motion": "turns SO₄ groups"}, {"frequency_cm-1": 191, "symmetry": "E (⊥ c)", "relative_intensity": 7, "raman_active": true, "kinetic_energy": "O 54%, Ti 35%"}, {"frequency_cm-1": 194, "symmetry": "E (⊥ c)", "relative_intensity": 2, "raman_active": true, "kinetic_energy": "O 63%, S 28%", "motion": "shifts SO₄ groups"}, {"frequency_cm-1": 222, "symmetry": "A (∥ c)", "relative_intensity": 4, "raman_active": true, "kinetic_energy": "O 72%, Ti 18%"}, {"frequency_cm-1": 222, "symmetry": "E (⊥ c)", "relative_intensity": 16, "raman_active": true, "kinetic_energy": "O 73%, Ti 20%"}, {"frequency_cm-1": 243, "symmetry": "E (⊥ c)", "relative_intensity": 5, "raman_active": true, "kinetic_energy": "O 78%, Ti 16%"}, {"frequency_cm-1": 246, "symmetry": "A (∥ c)", "relative_intensity": 1, "raman_active": true, "kinetic_energy": "O 69%, Ti 24%"}, {"frequency_cm-1": 260, "symmetry": "A (∥ c)", "relative_intensity": 27, "raman_active": true, "kinetic_energy": "Ti 55%, O 41%"}, {"frequency_cm-1": 267, "symmetry": "E (⊥ c)", "relative_intensity": 4, "raman_active": true, "kinetic_energy": "O 87%"}, {"frequency_cm-1": 272, "symmetry": "A (∥ c)", "relative_intensity": 0, "raman_active": true, "kinetic_energy": "O 84%", "motion": "turns SO₄ groups"}, {"frequency_cm-1": 287, "symmetry": "E (⊥ c)", "relative_intensity": 13, "raman_active": true, "kinetic_energy": "O 72%, Ti 23%"}, {"frequency_cm-1": 289, "symmetry": "A (∥ c)", "relative_intensity": 9, "raman_active": true, "kinetic_energy": "O 81%"}, {"frequency_cm-1": 310, "symmetry": "E (⊥ c)", "relative_intensity": 33, "raman_active": true, "kinetic_energy": "O 51%, Ti 45%"}, {"frequency_cm-1": 337, "symmetry": "A (∥ c)", "relative_intensity": 0, "raman_active": true, "kinetic_energy": "O 79%, S 17%", "motion": "shifts SO₄ groups"}, {"frequency_cm-1": 371, "symmetry": "A (∥ c)", "relative_intensity": 3, "raman_active": true, "kinetic_energy": "O 60%, Ti 38%"}, {"frequency_cm-1": 372, "symmetry": "E (⊥ c)", "relative_intensity": 6, "raman_active": true, "kinetic_energy": "Ti 50%, O 45%"}, {"frequency_cm-1": 410, "symmetry": "E (⊥ c)", "relative_intensity": 3, "raman_active": true, "kinetic_energy": "O 96%", "motion": "bends SO₄ groups"}, {"frequency_cm-1": 420, "symmetry": "E (⊥ c)", "relative_intensity": 0, "raman_active": true, "kinetic_energy": "O 94%", "motion": "bends SO₄ groups"}, {"frequency_cm-1": 432, "symmetry": "E (⊥ c)", "relative_intensity": 2, "raman_active": true, "kinetic_energy": "O 95%", "motion": "bends SO₄ groups"}, {"frequency_cm-1": 433, "symmetry": "A (∥ c)", "relative_intensity": 0, "raman_active": true, "kinetic_energy": "O 96%", "motion": "bends SO₄ groups"}, {"frequency_cm-1": 444, "symmetry": "A (∥ c)", "relative_intensity": 0, "raman_active": true, "kinetic_energy": "O 95%", "motion": "bends SO₄ groups"}, {"frequency_cm-1": 453, "symmetry": "E (⊥ c)", "relative_intensity": 0, "raman_active": true, "kinetic_energy": "O 96%", "motion": "bends SO₄ groups"}, {"frequency_cm-1": 459, "symmetry": "A (∥ c)", "relative_intensity": 0, "raman_active": true, "kinetic_energy": "O 93%", "motion": "bends SO₄ groups"}, {"frequency_cm-1": 477, "symmetry": "A (∥ c)", "relative_intensity": 2, "raman_active": true, "kinetic_energy": "O 80%, Ti 18%", "motion": "bends SO₄ groups"}, {"frequency_cm-1": 569, "symmetry": "E (⊥ c)", "relative_intensity": 3, "raman_active": true, "kinetic_energy": "O 72%, S 27%", "motion": "bends SO₄ groups"}, {"frequency_cm-1": 582, "symmetry": "A (∥ c)", "relative_intensity": 0, "raman_active": true, "kinetic_energy": "O 77%, S 22%", "motion": "bends SO₄ groups"}, {"frequency_cm-1": 587, "symmetry": "A (∥ c)", "relative_intensity": 0, "raman_active": true, "kinetic_energy": "O 66%, S 27%", "motion": "bends SO₄ groups"}, {"frequency_cm-1": 588, "symmetry": "E (⊥ c)", "relative_intensity": 3, "raman_active": true, "kinetic_energy": "O 69%, S 29%", "motion": "bends SO₄ groups"}, {"frequency_cm-1": 598, "symmetry": "E (⊥ c)", "relative_intensity": 1, "raman_active": true, "kinetic_energy": "O 66%, S 32%", "motion": "bends SO₄ groups"}, {"frequency_cm-1": 608, "symmetry": "A (∥ c)", "relative_intensity": 0, "raman_active": true, "kinetic_energy": "O 67%, S 31%", "motion": "bends SO₄ groups"}, {"frequency_cm-1": 617, "symmetry": "E (⊥ c)", "relative_intensity": 1, "raman_active": true, "kinetic_energy": "O 65%, S 28%", "motion": "bends SO₄ groups"}, {"frequency_cm-1": 626, "symmetry": "A (∥ c)", "relative_intensity": 1, "raman_active": true, "kinetic_energy": "O 67%, S 26%", "motion": "bends SO₄ groups"}, {"frequency_cm-1": 644, "symmetry": "A (∥ c)", "relative_intensity": 3, "raman_active": true, "kinetic_energy": "O 63%, S 35%", "motion": "bends SO₄ groups"}, {"frequency_cm-1": 644, "symmetry": "E (⊥ c)", "relative_intensity": 0, "raman_active": true, "kinetic_energy": "O 65%, S 30%", "motion": "bends SO₄ groups"}, {"frequency_cm-1": 665, "symmetry": "E (⊥ c)", "relative_intensity": 1, "raman_active": true, "kinetic_energy": "O 67%, S 25%", "motion": "bends SO₄ groups"}, {"frequency_cm-1": 674, "symmetry": "A (∥ c)", "relative_intensity": 0, "raman_active": true, "kinetic_energy": "O 69%, S 24%", "motion": "bends SO₄ groups"}, {"frequency_cm-1": 906, "symmetry": "E (⊥ c)", "relative_intensity": 16, "raman_active": true, "kinetic_energy": "O 61%, S 38%", "motion": "stretches S–O antisymmetrically"}, {"frequency_cm-1": 914, "symmetry": "E (⊥ c)", "relative_intensity": 100, "raman_active": true, "kinetic_energy": "O 60%, S 39%", "motion": "stretches S–O antisymmetrically"}, {"frequency_cm-1": 915, "symmetry": "A (∥ c)", "relative_intensity": 58, "raman_active": true, "kinetic_energy": "O 56%, S 41%", "motion": "stretches S–O antisymmetrically"}, {"frequency_cm-1": 934, "symmetry": "E (⊥ c)", "relative_intensity": 19, "raman_active": true, "kinetic_energy": "O 60%, S 39%", "motion": "stretches S–O antisymmetrically"}, {"frequency_cm-1": 941, "symmetry": "A (∥ c)", "relative_intensity": 1, "raman_active": true, "kinetic_energy": "O 54%, S 43%", "motion": "stretches S–O antisymmetrically"}, {"frequency_cm-1": 946, "symmetry": "E (⊥ c)", "relative_intensity": 6, "raman_active": true, "kinetic_energy": "O 61%, S 38%", "motion": "stretches S–O antisymmetrically"}, {"frequency_cm-1": 1018, "symmetry": "E (⊥ c)", "relative_intensity": 0, "raman_active": true, "kinetic_energy": "O 96%", "motion": "stretches S–O"}, {"frequency_cm-1": 1026, "symmetry": "A (∥ c)", "relative_intensity": 3, "raman_active": true, "kinetic_energy": "O 96%", "motion": "stretches S–O symmetrically"}, {"frequency_cm-1": 1035, "symmetry": "E (⊥ c)", "relative_intensity": 3, "raman_active": true, "kinetic_energy": "O 96%", "motion": "stretches S–O"}, {"frequency_cm-1": 1064, "symmetry": "A (∥ c)", "relative_intensity": 0, "raman_active": true, "kinetic_energy": "O 98%", "motion": "stretches S–O symmetrically"}, {"frequency_cm-1": 1171, "symmetry": "A (∥ c)", "relative_intensity": 0, "raman_active": true, "kinetic_energy": "O 64%, S 36%", "motion": "stretches S–O antisymmetrically"}, {"frequency_cm-1": 1174, "symmetry": "A (∥ c)", "relative_intensity": 4, "raman_active": true, "kinetic_energy": "O 69%, S 31%", "motion": "stretches S–O antisymmetrically"}, {"frequency_cm-1": 1347, "symmetry": "E (⊥ c)", "relative_intensity": 0, "raman_active": true, "kinetic_energy": "O 60%, S 40%", "motion": "stretches S–O antisymmetrically"}, {"frequency_cm-1": 1361, "symmetry": "A (∥ c)", "relative_intensity": 4, "raman_active": true, "kinetic_energy": "O 59%, S 41%", "motion": "stretches S–O antisymmetrically"}, {"frequency_cm-1": 1367, "symmetry": "E (⊥ c)", "relative_intensity": 10, "raman_active": true, "kinetic_energy": "O 59%, S 41%", "motion": "stretches S–O antisymmetrically"}, {"frequency_cm-1": 1384, "symmetry": "A (∥ c)", "relative_intensity": 0, "raman_active": true, "kinetic_energy": "O 59%, S 41%", "motion": "stretches S–O antisymmetrically"}]}, "structure": {"cell": {"a": 8.34, "c": 22.113}, "sites": [["Ti", "3a", 0, 0, 0], ["Ti", "3a", 0, 0, 0.2105], ["Ti", "3a", 0, 0, 0.4967], ["S", "9b", 0.0109, 0.2835, 0.1045], ["S", "9b", 0.0491, 0.6706, 0.272], ["O", "9b", 0.0066, 0.1866, 0.4425], ["O", "9b", 0.0214, 0.8193, 0.5482], ["O", "9b", 0.052, 0.2055, 0.1595], ["O", "9b", 0.0753, 0.2178, 0.0513], ["O", "9b", 0.082, 0.5091, 0.4341], ["O", "9b", 0.1571, 0.7031, 0.9234], ["O", "9b", 0.1773, 0.7477, 0.3201], ["O", "9b", 0.1847, 0.7375, 0.6179]], "relaxed_in": "r²SCAN", "starting_structure": "a calculated one from the Materials Project"}, "ground_state": {"method": "r²SCAN", "program": "dft", "energy_above_hull_meV_per_atom": 13, "magnetic_order": "none"}, "notes_on_the_results": {"notes": ["The Born charges, as means over directions and each element's atoms, are 6.16 for Ti, 4.71 for S and −1.95 for O. A line's dipole needn't follow from the mean Born charges, since their principal values run from 2.67 to 6.45 for S and from −5.44 to −0.71 for O.", "The remaining notes are on the crystal's structure and ground state.", "The crystal lies 13 meV per atom above another structure of this formula, one from our own calculations in space group P-3."]}, "run_times": {"this_property": ["r²SCAN DFPT Γ-point phonons, permittivity and Born charges with their ground state (33 atoms, 50 k-points, further k-points of its own for the field's response): 3.7 min on 16 vCPUs (Intel Xeon)."]}}